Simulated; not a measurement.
{"formula": "TiV2Te6", "space_group": "C2/m", "property": "band gap", "method": {"name": "HSE06, without phonons or spin–orbit coupling", "program": "dft", "known_error": "In our tests HSE06 left no gap in two magnets that are measured to have one of about 1 eV or more."}, "notes": ["The calculation keeps the crystal's symmetry, so it could miss a gap that needs orbitals or charges to order, or atoms to pair.", "The remaining notes are on the crystal's structure and ground state.", "r²SCAN+rVV10 can give a metal moments that are too large, or that the real one lacks, and can choose the wrong order."], "caution": "The crystal's structure or ground state is in some doubt; see the notes after the results.", "values": {"band_gap_eV": 0.0}, "structure": {"cell": {"a": 14.551, "b": 3.678, "c": 9.233, "beta": 106.85}, "sites": [["Ti", "2a", 0, 0, 0], ["V", "4i", 0.3451, 0, 0.6832], ["Te", "4i", 0.0179, 0, 0.3077], ["Te", "4i", 0.2999, 0, 0.3706], ["Te", "4i", 0.3571, 0, 0.981]], "relaxed_in": "r²SCAN+rVV10", "starting_structure": "a calculated one, made by putting other elements into a structure from the Materials Project or the Crystallography Open Database and relaxing it with the learned potential PET-OMat"}, "ground_state": {"method": "r²SCAN+rVV10", "program": "dft", "energy_above_hull_meV_per_atom": 67, "band_gap_eV": 0.0, "band_gap_with_spin_orbit_eV": 0.0, "magnetic_order": "ferromagnetic", "kind_of_order_is_decided_in_this_method": false}, "notes_on_the_results": {"notes": ["Neither spin has a gap at the Fermi level in HSE06.", "The remaining notes are on the crystal's structure and ground state.", "The magnetic order is undecided, since the lowest states are too close to rank with confidence."]}, "run_times": {"this_property": ["HSE06 single point with band energies, 2 runs (9 atoms, 60 k-points, bands at 11 k-points, spin-polarised): 87 s to 1.8 min each on 16 vCPUs (AMD EPYC).", "PBEsol+U single point, 2 runs (9 atoms, 15 k-points, spin-polarised): 7 to 9 s each on 4 vCPUs (AMD EPYC).", "PBEsol+U search for the lowest filling of the orbitals (9 atoms, 15 k-points, spin-polarised, light settings): 55 s on 4 vCPUs (AMD EPYC).", "Together these used 57 vCPU-minutes."]}}